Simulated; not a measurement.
{"formula": "Sr2PdZnN", "space_group": "P2_1/m", "property": "Bader charges", "method": {"name": "r²SCAN, with Bader's analysis of the density", "program": "our DFT code", "known_error": "In our tests on over 100 crystals, our DFT code's and VASP's mean charges of an element differed by 0.01 e in the median, and by about 0.3 e at most, in perchlorates, where our DFT code's match a calculation with all the electrons."}, "notes": ["A Bader charge is not an oxidation state: in a salt it's usually smaller, and in an alloy it also counts how the atoms share the space.", "Our own script averages the atoms' charges, and gives any maximum of the density on a bond between two like atoms of a non-metal or metalloid to those atoms.", "Electrons between the atoms, as in an electride, count as an atom's unless the density has a maximum there."], "structure": {"cell": {"a": 6.85, "b": 4.013, "c": 8.657, "beta": 109.02}, "sites": [["Sr", "2e", 0.177, 0.25, 0.3732], ["Sr", "2e", 0.2055, 0.25, 0.9683], ["Pd", "2e", 0.6923, 0.25, 0.3063], ["Zn", "2e", 0.5275, 0.25, 0.7432], ["N", "2e", 0.8217, 0.25, 0.8288]], "relaxed_in": "r²SCAN", "starting_structure": "a calculated one from the Alexandria database"}, "values": {"mean_charges_e": {"Sr": 1.4, "Pd": -1.23, "Zn": 0.2, "N": -1.77}, "mean_basin_volumes_Å3": {"Sr": 19.8, "Pd": 34.9, "Zn": 18.8, "N": 19.2}}, "ground_state": {"method": "r²SCAN", "program": "our DFT code", "energy_above_hull_meV_per_atom": 72, "magnetic_order": "none"}, "run_times": {"this_property": ["Our DFT code, r²SCAN single point with Bader charges (10 atoms, 384 k-points): 14 s on 16 vCPUs (AMD EPYC)."]}}